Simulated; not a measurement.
{"formula": "Al4SiO8", "space_group": "C2/m", "property": "vacancy", "of": {"defect": "Si vacancy", "charge": 0}, "method": {"name": "r²SCAN supercell, relaxed in a fixed cell", "program": "dft", "known_error": "In 25 pure metals the vacancy's energy was 0.3 eV from the measured one on average and up to 1.1 eV off, and five vacancies other than O's in compounds with a gap were 0.2 to 1.1 eV too low; no alloy or metallic compound was checked, and of magnetic compounds only two oxides, whose O vacancies were 0.3 and 0.9 eV too high."}, "notes": ["Those differ slightly, which adds to the error of any difference between the runs, and can by itself fail a check.", "It is in a supercell of 104 atoms that repeats every 10.7 Å.", "In the compound the chemical potential of Si is at most its element's, and wherever it is lower, the vacancy costs less by as much.", "Only the neutral defect was calculated, though in a crystal with a gap a charged one may cost less.", "The remaining notes are on the crystal's structure and ground state.", "The gap in r²SCAN is typically 20 to 30% too narrow, by our tests."], "caution": "Some of these results are doubtful; see the notes after them.", "values": {"formation_energy_with_its_atom_put_in_its_element_eV": 14.46, "the_same_with_no_atom_moved_eV": 16.47, "element_as": "Si (space group Fd-3m)", "change_of_net_moment_muB": 2.0}, "structure": {"cell": {"a": 11.779, "b": 2.854, "c": 9.036, "beta": 125.56}, "sites": [["Al", "4i", 0.2415, 0, 0.6399], ["Al", "4i", 0.4611, 0, 0.2804], ["Si", "2a", 0, 0, 0], ["O", "4i", 0.1116, 0, 0.6974], ["O", "4i", 0.1577, 0, 0.2116], ["O", "4i", 0.3558, 0, 0.5391], ["O", "4i", 0.4427, 0, 0.0728]], "relaxed_in": "r²SCAN", "starting_structure": "a calculated one from the Open Quantum Materials Database"}, "ground_state": {"method": "r²SCAN", "program": "dft", "energy_above_hull_meV_per_atom": 61, "magnetic_order": "none"}, "notes_on_the_results": {"notes": ["Relaxing moves the nearest atoms: 6 O by between 0.38 Å inwards and 0.48 Å outwards. That counts only the distance from the site, and the whole move is up to 1.46 Å. The distances that shorten by 0.4 Å or more, to under 3.6 Å, are 1 O–O from 2.52 to 1.44 Å, 1 Al–O from 3.35 to 2.09 Å, 1 Al–O from 4.18 to 2.87 Å, 1 O–O from 2.85 to 2.28 Å, 1 O–O from 2.88 to 2.46 Å, 1 Al–O from 4.44 to 3.51 Å and 5 more, which may include new bonds.", "The crystal's gap in r²SCAN is 5.53 eV, and the vacancy leaves 2.0 empty states in it, about 1.2 eV above the valence band, and 2.0 empty states in it, about 5.2 eV above the valence band. Its filled levels lie up to about 0.2 eV above the valence band.", "Many real oxides, nitrides and halides trap a hole on one or two anions beside a cation's vacancy, and a functional without exact exchange tends to spread it. So such a vacancy's empty levels may lie much deeper in the gap, and nothing here shows that it is a shallow acceptor.", "A learned potential (PET-OMat) gave DFT its first guess. It also pushed the atoms around this vacancy to look for other minima, and the lowest that it reached in that way led DFT to the form that counts. Such a search can miss a still lower one. Eight further starting structures for DFT had a new bond or two between the vacancy's anions, or one anion moved into the empty site. Those gave no clearly lower form. Also relaxed: the same site from its first guess, 0.49 eV higher (its largest move is O's 0.31 Å); the same site from a starting structure with an anion in the empty site, 0.78 eV higher (its largest move is O's 1.38 Å, its shortest new contact is O–O at 1.42 Å and its highest filled level lies about 1.1 eV above the valence band); the same site from a starting structure with bonded anions, 1.07 eV higher (its largest move is O's 1.51 Å, its shortest new contact is O–O at 1.29 Å and its highest filled level lies about 0.6 eV above the valence band); the same site from a starting structure with bonded anions, 1.30 eV higher; the same site from a starting structure with bonded anions, 2.38 eV higher; the same site from a starting structure with bonded anions, 3.50 eV higher."]}, "run_times": {"this_property": ["The learned potential PET-OMat, relaxations of a supercell with a vacancy (103 atoms, 1 defect position): 76 s on 16 vCPUs (AMD EPYC).", "r²SCAN relaxation in a fixed cell, 19 runs (9 k-points): from 25 s (103 atoms, 6 steps) to 3.2 min (103 atoms, 13 steps) on 16 vCPUs, summing to 29 min.", "r²SCAN single point, 28 runs (103 atoms, spin-polarised): from 18 s to 87 s (both of those: 9 k-points) on 16 vCPUs, summing to 26 min.", "r²SCAN single point, 2 runs (13 atoms): 10 s (72 k-points) and 10 s (128 k-points) on 4 vCPUs.", "r²SCAN single point, 2 runs (103 atoms, 9 k-points, spin-polarised): 3.0 to 5.6 min each on 16 vCPUs (Intel Xeon).", "Together these used 17 vCPU-hours.", "Its runs, timed or not, include those on the perfect crystal, but not any shared ones behind its element's energy."]}}